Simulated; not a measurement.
{"formula": "Rb3P11", "space_group": "Pbcn", "property": "relaxed structure and formation energy", "method": {"name": "r²SCAN+rVV10", "program": "dft"}, "notes": ["A learned potential took the relaxation's first steps, and DFT finished it. No distortion of lower symmetry was looked for, except any that an order of spins or orbitals brings, so the crystal may be unstable against one.", "The hull is built from a list of measured and predicted phases of these elements, in the same method. Most of those were relaxed by a learned potential and then loosely by DFT, which in a few left the potential's cell as it was.", "A label such as Rb1 counts that element's sites, in the structure's order.", "The formation energy is relative to bcc Rb and black P (measured enthalpies usually start from red P or else from white P, which lies higher).", "The gap in r²SCAN+rVV10 is typically 20 to 30% too narrow, by our tests."], "structure": {"cell": {"a": 10.63, "b": 14.638, "c": 10.369}, "sites": [["Rb", "4c", 0, 0.1948, 0.25], ["Rb", "8d", 0.2231, 0.4859, 0.0801], ["P", "4c", 0, 0.962, 0.25], ["P", "8d", 0.0192, 0.3417, 0.5032], ["P", "8d", 0.0759, 0.136, 0.8863], ["P", "8d", 0.0795, 0.3698, 0.8192], ["P", "8d", 0.0979, 0.2131, 0.5663], ["P", "8d", 0.1787, 0.2391, 0.7635]], "relaxed_in": "r²SCAN+rVV10", "before_relaxation": {"source": "a calculated one from the Materials Project", "space_group": "Pbcn", "cell": {"a": 10.881, "b": 14.44, "c": 10.813}, "sites": [["Rb", "4c", 0, 0.2077, 0.25], ["Rb", "8d", 0.228, 0.49, 0.0711], ["P", "4c", 0, 0.9669, 0.25], ["P", "8d", 0.0073, 0.3407, 0.5137], ["P", "8d", 0.0799, 0.1325, 0.876], ["P", "8d", 0.0807, 0.3696, 0.8122], ["P", "8d", 0.0861, 0.2106, 0.569], ["P", "8d", 0.174, 0.237, 0.7541]]}}, "values": {"formation_energy_eV_per_atom": -0.379, "energy_above_hull_meV_per_atom": 0, "cohesive_energy_eV_per_atom": 3.34, "band_gap_eV": 2.01, "gap_is_direct": false, "least_direct_gap_eV": 2.02, "density_g_per_cm3": 2.46, "volume_Å3_per_atom": 28.81, "magnetic_order": "none", "dimensions_of_bonding": 3, "is_polar": false, "nearest_neighbours_Å": {"P–P": 2.16, "Rb–P": 3.4}, "neighbours": {"Rb1": "9 P at 3.40 to 3.95 Å [2 more P at 4.62 Å]", "Rb2": "9 P at 3.42 to 3.99 Å [2 more P at 4.17 to 4.22 Å]", "P1 and P2": "2 P at 2.16 to 2.17 Å (96 to 97° apart) and 3 Rb at 3.40 to 3.45 Å", "P3 and P4": "3 P at 2.16 to 2.26 Å and 2 Rb at 3.54 to 3.95 Å", "P5": "3 P (1 at 2.16, 1 at 2.22 and 1 at 2.25 Å) and 2 Rb at 3.45 and 3.48 Å", "P6": "3 P (1 at 2.25 and 2 at 2.26 Å) and 2 Rb at 3.55 and 3.94 Å"}, "lowest_mixture_of_other_formulas": [{"formula": "RbP5", "space_group": "Pmc2_1", "share_of_atoms": 0.643, "formation_energy_eV_per_atom": -0.307, "structure_is_from": "OQMD"}, {"formula": "Rb3P7", "space_group": "P4_1", "share_of_atoms": 0.357, "formation_energy_eV_per_atom": -0.508, "structure_is_by_analogy": true}], "energy_above_that_mixture_meV_per_atom": 0}, "notes_on_the_results": {"notes": ["Learned potentials relaxed some other structures of this formula and put them higher, and DFT didn't calculate them. The nearest is in space group C2/m, and is estimated to lie about 255 meV per atom higher.", "The relaxed crystal is itself among the listed phases, one from the Materials Project, and the Materials Project or the COD lists a sample in its space group.", "No moments survive from a start with parallel spins.", "The band gap is indirect, from a point near k = (0.06, 0.08, 0.39) to Γ. At their nearest, the two edges' k-points lie 0.24 Å⁻¹ apart. The least direct gap lies at Γ. Here k is in the reciprocal axes of the conventional cell."], "on_the_method": {"known_error": "On compounds with a large volume per atom in our tests, it missed measured formation enthalpies by 0.06 eV per atom and volumes by 1.7% on average. Its competing phases and elements may have used any of our builds. Put on one zero, their energies agreed within 0.13 meV per atom in nine of ten, but about one magnetic run in fifty ended in another state."}}, "run_times": {"relaxation_and_ground_state": ["The learned potential PET-MAD, first guess at the structure, which DFT may not use (56 atoms): 18 s on 4 vCPUs (AMD EPYC).", "r²SCAN+rVV10 single point, 2 runs (56 atoms): 17 s (24 k-points) and 21 s (8 k-points, spin-polarised) on 16 vCPUs (AMD EPYC).", "r²SCAN+rVV10 relaxation (56 atoms, 8 k-points, 7 steps): 36 s on 16 vCPUs (AMD EPYC).", "r²SCAN+rVV10 single point with band energies, 2 runs (56 atoms, 8 k-points): 19 s (bands at 11 k-points) and 50 s (bands at 34 k-points) on 16 vCPUs (AMD EPYC).", "Together these used 39 vCPU-minutes."]}}